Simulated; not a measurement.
{"fragment": "HCl", "formula": "HCl", "face": "HfSi(210)", "about": "Part of a network of reactions for the thermal atomic layer deposition of HfSi on itself. The slab was cut from the crystal at rev-vdW-DF2's lattice (a = 6.878, b = 3.778, c = 5.234 Å), and is 6.0 Å thick, with its lowest 42% of atoms held and Si outermost. In rev-vdW-DF2 it had the lowest surface energy of 39 endings of 9 low-index faces that aren't polar, each in its smallest cell, at chemical potentials midway between those of the film's equilibria with its two neighbouring solids. In rev-vdW-DF2's tests of this slab with Cl, CO and an adatom, a finer k-mesh than the energies' moved an energy of adsorption by up to 0.004 eV (0.2%), a wider cell (where the site was the same) by 0.009 eV (0.5%), and more held layers by 0.07 eV (4.1%), where the percentages are of those energies' mean size.", "method": "Plane-wave PAW DFT. rev-vdW-DF2 made the structures and vibrations, from starts that learned potentials proposed, and r²SCAN+rVV10, optB88-vdW and RPBE are single points on those structures. optB88-vdW is close kin to rev-vdW-DF2, so their agreement shows little, and RPBE has no dispersion, so it binds large fragments too weakly. A star marks what is adsorbed. Each fragment is alone in its cell on a clean face, where a film that grows is crowded and rough. Energies are electronic, with no zero-point energy unless they say so. The slab is Hf24Si24, with its lowest 20 atoms held, in a cell of 1.07 nm² by 22.5 Å, with a dipole correction. Its k-mesh is 2×2 shifted for structures and 3×3 for energies, which are extrapolated from a Gaussian smearing of 0.2 eV. Each energy had a search for lower electronic states. rev-vdW-DF2's also tested for a magnet, and the other methods have spin only where it found one. Free molecules and solids were relaxed in rev-vdW-DF2 too, in cells and meshes of their own, and each method has one cutoff for them and the slab. Atoms count as bonded within 1.22 times the sum of their covalent radii plus 0.1 Å, and hollows of different stacking aren't told apart. Wavenumbers are with the slab held still, so by the reduced mass the stretch of a bond to one of its atoms is too low, by up to about half where that atom is much the lighter.", "search": "The learned potential PET-MAD relaxed 32 starts, which were made by docking it at random sites. Another learned potential relaxed 48 more starts. DFT relaxed 4 of the proposed structures.", "known_errors": ["Against 9 binding energies of H, O and small molecules on Ru, Rh and Ir, derived from measurements, the mean absolute error was 0.33 eV (29% of the mean size) in rev-vdW-DF2, 0.49 (43%) in r²SCAN+rVV10, 0.33 (29%) in optB88-vdW and 0.29 (25%) in RPBE. In rev-vdW-DF2, all of them were too strong. RPBE's error is mostly that of NH₃ and two alkanes, which it binds too weakly or not at all. In rev-vdW-DF2, 7 differences between them of over 0.2 eV (0.61 on average) were 25% off, and 100% had the right sign. So rev-vdW-DF2 missed our pass mark (0.2 eV and 25%, with differences under 50% off and 85% right in sign). Trends between faces are barely tested. No measured case had a halogen, a precursor or a large ligand, or was on Mo or a compound.", "A random 75 early fragments were searched again, about three times as hard and from another seed. In rev-vdW-DF2 that found a state over 0.1 eV lower (3% of a mean formation energy) in 6 of them, by at most 0.8 eV. The larger ones among them had had about 50 to 65 starts on PET-MAD, where later ones have 112."], "first_starts_that_became_something_else_on_PET-MAD": {"Cl* + H*": 32}, "outcome": "No minimum was found in which it stays whole. In rev-vdW-DF2 the lowest of its starts relaxed to Cl* + H*.", "run_times": ["a search for a fragment's poses with the learned potential PET-MAD (50 atoms): 110 s on 16 vCPUs (Intel Xeon).", "relaxations with a learned potential, and not DFT (50 atoms): 6 s on one shared H100.", "rev-vdW-DF2 relaxation of a slab, 5 runs (48 to 50 atoms): 66 to 148 s each on 16 vCPUs (AMD EPYC, Intel Xeon).", "rev-vdW-DF2 single point on a slab, with a search for lower electronic states, 2 runs (48 atoms): 25 to 248 s each on 16 vCPUs (Intel Xeon).", "r²SCAN+rVV10 single point on a slab, with a search for lower electronic states (48 atoms): 90 s on 16 vCPUs (AMD EPYC).", "optB88-vdW single point on a slab, with a search for lower electronic states (48 atoms): 50 s on 16 vCPUs (AMD EPYC).", "RPBE single point on a slab, with a search for lower electronic states (48 atoms): 24 s on 16 vCPUs (AMD EPYC)."]}